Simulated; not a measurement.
{"formula": "Pt3Te2", "space_group": "R32", "property": "phonon-limited electrical resistivity", "method": {"name": "Harmonic phonons and their coupling to the electrons by linear response in PBEsol, with spin–orbit coupling, and then the Boltzmann equation, whose result our own script scales to the converged plasma energy", "program": "dft", "known_error": "In our tests on 16 heavy metals it gave 0.6 to 1.3 times the measured resistivities, and typically 0.85 times."}, "notes": ["The mesh of phonons stands for a supercell 14 Å wide. The electrons' smearing of 0.4 eV, with which the phonons were calculated, can hide a weak charge-density wave. For the sums over the Fermi surface, the phonons and their coupling were interpolated onto a much denser mesh.", "The resistivity that is given without an axis is the inverse of the conductivity's mean over directions, the mean free path is a mean too, and the plasma energy a root mean square.", "The wire is a square one along the best of three directions at right angles, whose walls scatter every electron diffusely. Wires in other directions may differ: in our two tests on cubic metals, they gave up to 7% more in NiAl, and about twice as much in ReO₃.", "In our tests on 19 superconductors, which were without spin–orbit coupling, λ in PBEsol missed the value inferred from experiment by a factor of 1.4 on average.", "It's in PBEsol since we don't run r²SCAN's linear response with spin–orbit coupling."], "caution": "Some of these results are doubtful; see the notes after them.", "values": {"resistivity_300K_microohm_cm": 23, "resistivity_by_axis_300K_microohm_cm": {"a": 22, "c": 24}, "resistivity_rise_300K_percent_per_K": 0.35, "resistivity_77K_microohm_cm": 4.5, "resistivity_of_8nm_wire_along_best_of_three_axes_300K_microohm_cm": 51, "current_weighted_mean_free_path_300K_nm": 11, "drude_lifetime_300K_fs": 18, "electronic_thermal_conductivity_by_wiedemann_franz_300K_W_per_m_K": 32, "plasma_energy_eV": 3.5, "plasma_energy_by_axis_eV": {"a": 3.5, "c": 3.5}, "root_mean_square_fermi_speed_1e6_m_per_s": 0.54, "states_of_both_spins_at_fermi_level_per_eV_per_atom": 0.33, "electron_phonon_coupling_lambda": 0.25, "transport_electron_phonon_coupling": 0.25, "phonon_energy_below_which_half_of_the_transport_coupling_lies_meV": 11, "phonon_energy_below_which_half_of_the_resistivity_at_77K_lies_meV": 9.5}, "structure": {"cell": {"a": 6.756, "c": 8.073}, "sites": [["Pt", "9d", 0.2444, 0, 0], ["Te", "6c", 0, 0, 0.2677]], "relaxed_in": "r²SCAN", "starting_structure": "a calculated one from the Alexandria database"}, "ground_state": {"method": "r²SCAN", "program": "dft", "energy_above_hull_meV_per_atom": 42, "magnetic_order": "none"}, "notes_on_the_results": {"notes": ["The values aren't for the structure given, but for the one to which it relaxes again in PBEsol without spin–orbit coupling, where its volume is 2.2% smaller.", "In μΩ cm, the resistivity is 1207 times the transport coupling, λ_tr, over the square of the plasma energy in eV, times 0.98 for how fully 300 K excites the phonons, and times 0.96 for the rest: the current favours the states that scatter least, and the bands change within kT of the Fermi level. The rise with temperature and the value at 77 K are by Ziman's formula, which at 77 K lay 10 to 80% above the full Boltzmann equation in our tests.", "The mean free path isn't scaled to the converged plasma energy, and its convergence with the mesh for the Fermi surface wasn't checked. With an eighth of the points on the mesh for the Fermi surface, the resistivity comes out 2% higher, and changes by up to 3% along single directions, and the wire's differs by 1%. The full mesh's density of states is within 3% of the converged one. The phonons' own mesh wasn't refined. The phonons were calculated directly at none of the wavevectors that would double the primitive cell, so an instability there could be missed."]}, "run_times": {"this_property": ["PBEsol single point, 2 runs (5 atoms): 5 s (108 k-points) and 17 s (896 k-points) on 4 vCPUs (Intel Xeon).", "PBEsol relaxation (5 atoms, 500 k-points, 5 steps): 11 s on 4 vCPUs (Intel Xeon).", "PBEsol+SOC DFPT electron–phonon coupling with its ground state, Boltzmann resistivity and Eliashberg equations (5 atoms, 6×6×6 k-mesh, 3×3×3 q-mesh, 18×18×18 fine k- and q-mesh): 18 min on 60 vCPUs (Intel Xeon).", "Together these used 18 vCPU-hours."]}}